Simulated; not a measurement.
{"formula": "Li4FePo3O12", "space_group": "P2", "property": "refractive index and optical absorption", "method": {"name": "r²SCAN by independent particles, moved to HSE06's gap, without excitons, local fields, phonons or spin–orbit coupling", "program": "dft", "known_error": "We have no test on magnets, and in our tests on 54 other crystals with direct gaps over 1.2 eV, it missed the refractive index measured below the gap by 3% on average."}, "notes": ["Spin–orbit coupling, which is left out, may change the gap and this spectrum.", "HSE06 can hold up moments and open a false gap in a compound that is really a metal, as many with one d electron or a mixed valence are.", "The onsets share the error of HSE06's gap. In our tests on 44 magnetic insulators of 3d metals, HSE06 missed the measured gap, mostly an edge of absorption, by 0.7 eV on average, and was usually too wide.", "The remaining notes are on the crystal's structure and ground state.", "Nearly all the compounds of Po from which the hull is built are copies of like elements' compounds, so a missing competing phase is likelier than usual.", "Without spin–orbit coupling, the gap in r²SCAN of a compound of Pb, Bi or Po can be far wider than the real one, as it is in PbTe and Bi₂Te₃.", "r²SCAN can choose the wrong magnetic order, or give one to a crystal that really has none."], "caution": "Some of these results are doubtful; see the notes after them.", "structure": {"cell": {"a": 5.035, "b": 8.867, "c": 5.319, "beta": 92.14}, "sites": [["Li", "1a", 0, 0, 0], ["Li", "1b", 0, 0.4106, 0.5], ["Li", "1c", 0.5, 0.8484, 0], ["Li", "1d", 0.5, 0.5273, 0.5], ["Fe", "1a", 0, 0.606, 0], ["Po", "1b", 0, 0.7802, 0.5], ["Po", "1c", 0.5, 0.3163, 0], ["Po", "1d", 0.5, 0.1005, 0.5], ["O", "2e", 0.2033, 0.7836, 0.1818], ["O", "2e", 0.2067, 0.6135, 0.6854], ["O", "2e", 0.2405, 0.9426, 0.6795], ["O", "2e", 0.2533, 0.4631, 0.164], ["O", "2e", 0.2844, 0.2849, 0.6663], ["O", "2e", 0.2813, 0.1357, 0.1572]], "relaxed_in": "r²SCAN", "starting_structure": "a guess, made by putting other elements into another crystal's structure, with its cell estimated from like compounds, by learned potentials and a fit to DFT's volumes"}, "values": {"refractive_index_at_long_wavelengths": 2.52, "electronic_permittivity": 6.36, "refractive_index_at_589_nm": 2.72, "refractive_index_at_589_nm_by_polarisation": {"along c": 2.41, "along a": 2.76, "along b": 2.99}, "birefringence_at_long_wavelengths": 0.302, "birefringence_at_589_nm": 0.584, "abbe_number": null, "onset_of_direct_absorption_at_1_per_μm_eV": 1.15, "onset_above_band_gap_eV": 0.15, "onset_of_direct_absorption_at_10_per_μm_eV": 1.23, "direct_absorption_at_589_nm_per_μm": 14, "efficiency_of_an_ideal_solar_cell_0.5_μm_thick_by_direct_absorption_percent": 22.2}, "ground_state": {"method": "r²SCAN", "program": "dft", "energy_above_hull_meV_per_atom": 122, "magnetic_order": "antiferromagnetic"}, "notes_on_the_results": {"notes": ["Every transition is moved up by 0.78 eV, which makes the least direct gap 1.15 eV, as in HSE06. The band gap in HSE06 is 1.01 eV, and without phonons nothing is absorbed between the two.", "The transition across r²SCAN's least direct gap is weak: its Kane energy 2|p|²/m is 0.02 eV, as a mean over polarisations. No transition at that point up to 3.0 eV higher has a mean Kane energy of 1 eV. But absorption is strong just above that gap, so the transition across the least direct gap doesn't describe the edge.", "The polarisations' onsets lie close together: their spread, from where one reaches 1 per μm to where all do, is 0.04 eV.", "Up to 8 eV, the mean ε₂, smoothed by 0.1 eV, has peaks of 6.1 at 1.3 eV, 4.0 at 2.3 eV, 2.9 at 4.1 eV and 3.2 at 5.7 eV.", "Light of 589 nm lies above the direct gap, so the index there is the real part of a complex one, which we haven't tested and which can change fast with the wavelength. The mean index doesn't rise from 656 nm to 486, where it is 2.51 and 2.11, so it has no Abbe number.", "Sunlight (AM1.5G) offers 47.9 mA/cm² above the band gap of 1.01 eV, of which a film 500 nm thick on a mirror, with no reflection at its front, absorbs 34.0 by direct transitions. With only the radiative loss of a perfect absorber with that gap, a film's efficiency would be 22.2%. That is as uncertain as the absorption near the edge.", "The shift exceeds the gap that it corrects, so the strength of the absorption near the edge is uncertain. Where that absorption is strong, the index is uncertain too, even at long wavelengths. In a magnet one shift for all transitions is crude, and those within an ion's own shell, which colour many such crystals, are missing. With Po, spin–orbit coupling could lower the edge by anything from almost nothing to about 1.2 eV, and no value from this spectrum is corrected for that. If p, d or f levels of Po form a band edge, spin–orbit coupling mixes them, which can brighten a weak or forbidden transition, though not one that parity forbids.", "The remaining notes are on the crystal's structure and ground state.", "Another structure of this formula, one built by analogy with a form of Li₄FeTe₃O₁₂, in space group P1, lies 13 meV per atom below the crystal.", "A further run with spin–orbit coupling ended with markedly other moments than the ground state's, which may or may not be the coupling's doing."]}, "run_times": {"this_property": ["HSE06 single point with band energies (40 atoms, 16 k-points, bands at 4 k-points, spin-polarised): 3.4 min on 32 vCPUs (Intel Xeon).", "r²SCAN single point with independent-particle optics, 2 runs (40 atoms, 200 k-points, spin-polarised): 6.2 min (1 k-point for the optics, 55 empty bands) and 23 min (118 empty bands, k·p interpolation between the k-points) on 16 vCPUs.", "Together these used 9.6 vCPU-hours."]}}